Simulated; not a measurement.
{"formula": "CrMnRhGa", "space_group": "F-43m", "property": "plasma frequency and Fermi velocity", "method": {"name": "r²SCAN", "program": "The DFT code and BoltzTraP2 26.3.1", "known_error": "In our tests on 28 metals, its plasma frequencies missed the measured ones by 13% in the median and were mostly too high, most of all in the magnets Fe and FeSn, at 1.7 and 2.6 times the measured."}, "notes": ["BoltzTraP2 interpolated the bands from 120 irreducible k-points. The sums over the Fermi surface are at 300 K, without spin–orbit coupling. The plasma frequency is Drude's, unscreened. All electrons are taken to have one mean free path λ, which isn't calculated. Correlations that make electrons heavier are left out.", "These are the figures of the magnetic order that is given, and can change much with that order.", "The remaining notes are on the crystal's structure and ground state.", "r²SCAN can give a metal moments that are too large, or that the real one lacks, and can choose the wrong order."], "structure": {"cell": {"a": 6.044}, "sites": [["Cr", "4a", 0, 0, 0], ["Mn", "4c", 0.25, 0.25, 0.25], ["Rh", "4b", 0.5, 0.5, 0.5], ["Ga", "4d", 0.75, 0.75, 0.75]], "relaxed_in": "r²SCAN", "starting_structure": "a calculated one from the Alexandria database"}, "values": {"plasma_frequency_eV": 4.19, "rms_fermi_velocity_1e5_m_per_s": 5.02, "resistivity_times_mean_free_path_1e-16_ohm_m2": 15.0, "spin_polarisation_of_current_percent": 80}, "ground_state": {"method": "r²SCAN", "program": "dft", "energy_above_hull_meV_per_atom": 0, "magnetic_order": "ferrimagnetic"}, "notes_on_the_results": {"notes": ["The mean plasma frequency is 3.97 eV for the majority spin and 1.34 eV for the minority spin, which add in squares. In these sums the two spins have 0.34 and 0.03 states per eV and atom, with root-mean-square velocities of 4.98 and 5.39 × 10⁵ m/s. With one relaxation time, the current's spin polarisation is 80%, in favour of the majority spin."]}, "run_times": {"this_property": ["r²SCAN single point with band energies, 3 runs (4 atoms, 16×16×16 k-mesh, spin-polarised): from 19 s (bands at 56 k-points) to 35 s (bands at 320 k-points) on 4 vCPUs (AMD EPYC), summing to 75 s.", "BoltzTraP2, band interpolation and Boltzmann transport, 2 runs (4 atoms, 7 bands): 10 s (56 irreducible k-points) and 10 s (120 irreducible k-points) on 4 vCPUs (AMD EPYC).", "Together these used 6.3 vCPU-minutes."]}}